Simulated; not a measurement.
{"material": "amorphous Co₅₉Ta₂₀Fe₁₅B₆", "nominal_atomic_percent": {"B": 6.0, "Co": 59.0, "Fe": 15.0, "Ta": 20.0}, "how_its_cells_were_made": "The learned potential PET-OMat-S 1.0 cooled 4 melts of about 100 atoms (starting temperature 3900 to 4300 K) at 110 to 120 K/ps, with its pressure corrected to DFT's, to 45% of their starting temperature, and then to 300 K in a few ps. VASP, in r²SCAN at one k-point, with collinear spin from a ferromagnetic start, then relaxed each glass's atoms and volume at 0 K. So fast a quench leaves more disorder than a real glass has, and the composition may really crystallise or unmix.", "cell": "Number 3 of 4. One cell's values scatter about the glass's.", "atoms_in_the_cell": {"B": 6, "Co": 58, "Fe": 15, "Ta": 20}, "structure": {"method": "A learned potential's quench, relaxed in r²SCAN by VASP.", "cubic_cell_side_angstrom": 10.611, "positions_angstrom": {"B": [[1.86, 8.87, 4.87], [7.75, 7.73, 10.43], [4.11, 6.41, 2.24], [0.59, 5.87, 0.15], [4.64, 0.54, 8.16], [2.63, 2.78, 2.89]], "Co": [[9.77, 10.38, 6.76], [9.34, 5.22, 1.52], [2.45, 1.41, 1.41], [0.82, 7.04, 5.27], [1.25, 3.52, 4.24], [7.43, 3.5, 1.83], [3.45, 1.99, 7.64], [3.19, 4.72, 3.06], [9.76, 9.92, 2.25], [10.3, 2.31, 5.95], [6.18, 7.07, 6.77], [0.92, 0.08, 5.15], [5.52, 9.0, 5.15], [3.74, 9.07, 3.78], [4.98, 9.21, 7.49], [4.65, 2.52, 2.59], [9.98, 2.15, 8.84], [2.32, 6.02, 1.21], [1.14, 7.7, 9.75], [4.43, 5.74, 0.2], [5.68, 3.21, 0.25], [9.5, 2.93, 0.72], [8.96, 0.83, 4.68], [8.67, 10.5, 9.03], [5.79, 5.98, 8.91], [10.33, 4.36, 9.64], [2.44, 5.35, 5.27], [6.81, 8.36, 8.77], [7.76, 1.54, 10.36], [9.39, 6.49, 3.74], [7.33, 5.68, 2.9], [8.58, 1.29, 2.11], [9.45, 6.72, 10.4], [8.17, 3.17, 5.38], [2.89, 0.97, 3.76], [0.79, 5.58, 3.3], [4.18, 5.43, 6.89], [2.06, 5.21, 9.58], [0.33, 10.28, 9.08], [9.49, 8.35, 8.52], [7.76, 5.41, 5.17], [2.02, 2.03, 5.68], [10.33, 4.92, 5.46], [3.39, 8.07, 1.21], [10.49, 0.92, 0.46], [10.58, 6.16, 8.18], [7.02, 5.78, 0.47], [3.39, 3.59, 0.79], [5.89, 2.34, 8.57], [5.37, 4.8, 2.08], [4.63, 9.58, 9.9], [6.42, 0.07, 8.85], [6.18, 3.9, 4.18], [5.57, 7.9, 2.71], [2.07, 6.41, 7.41], [7.04, 1.88, 3.78], [6.3, 1.23, 1.55], [4.17, 1.37, 10.12]], "Fe": [[5.17, 0.6, 4.12], [2.53, 7.17, 3.53], [5.69, 7.75, 0.38], [2.77, 10.25, 8.61], [9.4, 3.7, 3.42], [5.77, 1.2, 6.36], [3.46, 7.77, 6.01], [1.13, 1.02, 7.43], [8.2, 7.75, 1.93], [9.22, 4.25, 7.4], [7.37, 7.67, 4.49], [1.65, 9.68, 2.88], [7.1, 9.78, 0.47], [8.03, 6.25, 8.61], [9.59, 9.11, 0.13]], "Ta": [[4.02, 3.22, 5.18], [1.02, 3.9, 1.47], [5.03, 6.15, 4.57], [7.5, 9.6, 6.53], [1.45, 3.9, 7.32], [7.27, 9.92, 3.28], [9.89, 8.96, 4.48], [3.73, 7.43, 8.9], [7.77, 3.89, 9.61], [1.89, 9.87, 0.33], [4.1, 4.02, 8.88], [8.08, 1.75, 7.39], [0.43, 1.46, 3.06], [9.03, 7.1, 6.44], [6.38, 4.31, 6.92], [4.42, 10.36, 1.72], [1.08, 8.75, 7.14], [0.37, 7.57, 1.81], [3.36, 10.51, 6.04], [1.79, 2.21, 9.73]]}}, "density": {"method": "The volume that VASP's r²SCAN gave after the learned potential's quench.", "known_error": "Against 31 measured amorphous metals it was 3% high on average, and its root-mean-square error in a change was 9%.", "g_per_cm3": 11.0}}